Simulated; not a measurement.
{"material": "amorphous Si₈₁Al₁₂B₇ oxide", "nominal_atomic_percent": {"Al": 4.13, "B": 2.41, "O": 65.58, "Si": 27.88}, "how_its_cells_were_made": "The learned potential PET-MAD-S 1.6 cooled 6 melts of about 99 atoms (starting temperature 4300 to 4500 K) at 120 K/ps, with its pressure corrected to DFT's, to 45% of their starting temperature, and then to 300 K in a few ps. VASP, in r²SCAN+rVV10 without spin, then relaxed each glass's atoms and volume at 0 K. Springs kept the hot anions from pairing. So fast a quench leaves more disorder than a real glass has, and the composition may really crystallise or unmix.", "cell": "Number 3 of 6. One cell's values scatter about the glass's.", "atoms_in_the_cell": {"Al": 5, "B": 3, "O": 66, "Si": 27}, "structure": {"method": "A learned potential's quench, last relaxed in r²SCAN+rVV10 by our DFT code.", "cubic_cell_side_angstrom": 11.462, "positions_angstrom": {"Al": [[9.21, 8.58, 6.39], [1.11, 2.81, 4.15], [1.59, 5.24, 5.94], [11.2, 3.0, 7.37], [6.18, 1.3, 11.21]], "B": [[0.26, 5.57, 8.35], [8.88, 5.74, 5.81], [1.43, 1.18, 6.52]], "O": [[3.62, 3.65, 0.55], [10.68, 5.23, 9.13], [5.69, 7.31, 3.37], [8.05, 9.56, 1.16], [0.02, 2.28, 8.92], [4.97, 4.73, 4.48], [7.95, 6.07, 8.95], [11.03, 10.36, 8.49], [4.15, 9.07, 5.35], [3.58, 7.41, 8.13], [1.07, 6.62, 8.66], [7.13, 1.93, 7.25], [9.46, 5.23, 4.64], [4.81, 1.96, 8.34], [5.95, 9.93, 2.55], [11.04, 9.17, 6.08], [0.1, 1.28, 0.16], [11.43, 3.76, 11.13], [11.01, 5.73, 2.38], [9.33, 6.88, 6.37], [5.95, 6.6, 7.37], [2.52, 1.55, 7.2], [8.7, 7.73, 10.85], [5.28, 8.11, 0.82], [0.43, 4.71, 7.25], [6.9, 2.12, 9.92], [1.75, 6.92, 6.25], [6.27, 4.16, 8.33], [0.43, 1.81, 2.9], [7.87, 5.05, 6.42], [3.65, 8.85, 2.77], [4.45, 5.51, 2.1], [3.3, 6.77, 4.21], [1.71, 9.0, 4.52], [8.75, 9.32, 7.84], [0.96, 8.01, 1.79], [0.7, 2.22, 5.9], [8.66, 0.42, 5.7], [11.31, 7.09, 4.52], [10.87, 9.38, 3.35], [9.08, 5.14, 11.15], [5.54, 9.18, 7.49], [1.97, 5.6, 1.35], [9.63, 2.64, 6.84], [0.85, 10.81, 1.77], [11.4, 6.39, 11.38], [8.54, 9.29, 4.99], [8.0, 11.25, 3.29], [6.64, 6.08, 11.28], [0.58, 4.58, 4.53], [5.53, 7.83, 9.72], [10.53, 9.23, 0.63], [0.94, 11.37, 6.46], [4.62, 2.35, 5.74], [3.02, 4.39, 6.21], [3.98, 6.12, 11.1], [2.8, 3.08, 3.99], [2.45, 1.38, 1.33], [9.02, 10.3, 10.28], [9.0, 0.51, 8.3], [6.36, 10.61, 5.34], [4.5, 1.33, 11.21], [4.32, 11.34, 6.7], [1.68, 9.09, 7.71], [6.95, 0.46, 0.97], [2.13, 2.33, 10.37]], "Si": [[4.12, 1.44, 6.98], [8.07, 6.27, 10.55], [3.88, 3.64, 5.07], [10.64, 5.1, 10.75], [7.25, 10.71, 1.97], [3.46, 5.2, 0.88], [0.51, 2.37, 10.46], [0.63, 6.47, 1.37], [5.15, 7.76, 8.16], [7.04, 5.46, 7.76], [9.06, 9.19, 11.45], [10.87, 5.65, 3.98], [5.33, 7.02, 11.1], [3.2, 2.15, 0.13], [5.13, 10.05, 6.19], [9.4, 10.48, 8.73], [5.2, 8.54, 2.36], [3.18, 8.41, 4.25], [6.31, 2.56, 8.49], [2.06, 7.51, 7.69], [7.9, 10.74, 4.83], [0.08, 9.41, 1.85], [0.9, 0.97, 1.58], [8.63, 1.4, 6.99], [0.49, 10.04, 7.23], [4.65, 6.05, 3.59], [0.15, 8.65, 4.57]]}}, "density": {"method": "The volume that VASP's r²SCAN+rVV10 gave after the learned potential's quench.", "known_error": "It was 4% from the measured density (root mean square) in 45 oxide glasses and dense films.", "g_per_cm3": 2.18}, "thermal_conductivity": {"method": "Calculated by the harmonic theory of Allen and Feldman, in r²SCAN+rVV10 without spin, by our plane-wave PAW DFT code. That relaxed the cell's atoms again at its volume, to 0.003 eV/Å, and found its force constants by perturbation theory, at 500 eV and Γ. They were interpolated to 4×4×4 wavevectors, with the long-ranged forces of the Born charges. A mode's diffusivity sums its couplings to the others by the heat flux, and we gave that sum's delta function a Gaussian's standard deviation of 1.5 meV, which is four spacings of the lower half of the modes. The modes have Bose–Einstein statistics, and the structure is frozen at every temperature. Anharmonicity, the long free paths of sound waves, any electrons' heat and a film's interfaces are left out.", "known_error": "It usually reads low, and it failed its check on films. For about 55 bulk oxide glasses at room temperature, it gave a median 0.8 of the measured value, and 0.65 to 1.1 for eight in ten. About a quarter of those were measured as diffusivities, which we multiplied by our own heat capacities. For 19 oxide and nitride films the median was 0.8 too, but that range was 0.5 to 1.6, and it predicted the changes between one laboratory's films no better than assuming none. In–Zn and In–Ga–Zn oxides read 0.45 to 0.75, and no oxide of Hf or Zr could be checked. Other temperatures are nearly unchecked, and the cold values can be much lower still, as Si₃N₄'s was at 100 K.", "at_300_k_w_per_m_k": 0.934, "along_x_y_and_z_at_300_k_w_per_m_k": [0.856, 1.03, 0.918], "by_temperature_w_per_m_k": {"100 K": 0.471, "150 K": 0.651, "200 K": 0.775, "250 K": 0.866, "300 K": 0.934, "400 K": 1.03, "500 K": 1.09, "600 K": 1.13}}, "dielectric_response": {"method": "Perturbation theory in r²SCAN+rVV10 by our DFT code, on a shifted 2×2×2 mesh, with the ions' part from the harmonic modes at Γ. One soft mode can dominate that part in a cell.", "known_error": "These weren't themselves checked against measurements. In 356 oxide cells both constants were a median 2% above those of a method in VASP, whose static constant erred by about 25% against measured oxides. That one was 1.6 to 1.8 times too high for five of nine films with much La or Zr, and only 0.4 to 0.6 of the four highest measured constants, those of Nb₂O₅, SrTa₂O₆, LaLuO₃ and a bismuth borate.", "electronic_dielectric_constant": 2.15, "static_dielectric_constant": 3.9, "mean_born_charges_e": {"Al": 2.58, "B": 2.15, "O": -1.6, "Si": 3.2}}, "run_times": ["r²SCAN+rVV10 relaxation, perturbation theory with a field and Allen–Feldman sums in our DFT code (101 atoms): 428 s on 16 vCPUs (AMD EPYC)."]}